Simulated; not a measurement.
{"material": "NaSbO₃/SrGeO₃ on NaSbO₃(001)", "family": "junctions of perovskite oxides", "design": {"substrate": "NaSbO3", "face": "001", "first": "NaSbO3", "second": "SrGeO3"}, "junction": "NaSbO₃/SrGeO₃ on NaSbO₃(001)", "structure": "perovskite", "substrate": "NaSbO₃", "face": "(001)", "method": {"program": "dft", "version": "0.2.0 for most permittivities and relaxations of superlattices", "settings": "PAW at 520 eV. Each layer is relaxed in r²SCAN as a strained bulk crystal. Its band edges are those of a dielectric-dependent hybrid, which is PBE0 with its share of exact exchange set once to the inverse of the layer's electronic permittivity in r²SCAN. r²SCAN adds the shifts from a finer k-mesh and from spin–orbit coupling. The potentials at the atoms of an r²SCAN superlattice line up the two layers, whose middles are held while the interfaces relax, and the barriers are the mean of its two interfaces'."}, "check_against_measurements": {"summary": "The barrier for holes was compared with five measured junctions (Schafranek et al., 2011; Treske et al., 2015; Baniecki et al., 2017; Kim et al., 2019; Hoffmann et al., 2026), which are too few for a verdict. Two of the five are photoemission values that their authors think 0.3 and 0.4 eV too small, and two more junctions were left out since laboratories disagree. Its mean error was 0.58 eV in a value, more than the measured values' mean size of 0.34 eV, and 0.43 eV in a change between two junctions, which beats predicting no change (0.73 eV) only through one of the five. Two barriers calculated as 1.1 eV were measured as 0.16 and 0.30 eV, and one calculated as −0.54 eV as 0.15 eV. HSE06, which hadn't been chosen beforehand, did better on the same five, with 0.37 eV in a value and 0.16 eV in a change. The barrier for electrons did worse than predicting no change, with a mean error of 1.2 eV on six junctions, whose values were derived from valence offsets and gaps, or from tunnelling fits that their authors call underestimates (Kim et al., 2017 and 2019; Cho et al., 2021). Alloys and the gaps are unchecked.", "properties": {"barrier for holes": {"bar": "missed, with too few cases, an error in a change of 0.43 eV, against a bar of 0.35 and 0.73 for predicting no change, and an error in a value of 0.58 eV, against a bar of 0.17", "least_change_taken_as_resolved": "0.75 eV"}}, "failed": {"barrier for electrons": "an error in a change of 0.83 eV, against a bar of 0.13 and 0.27 for predicting no change"}}, "warnings": "An alloy is one small ordered cell, the interfaces are undoped, and the atoms don't vibrate. Whether a layer could be grown, or would relax its strain, separate or take another structure, is untested. Each bulk layer keeps a centre of inversion, so a ferroelectric is calculated unpolarised. The superlattice's free planes can polarise. In five junctions with a titanate, barring their moves in the plane changed the r²SCAN line-up by up to 0.05 eV. Relaxed in the DFT code's r²SCAN, eleven alloys' lattice constants lay from 0.1% below to 0.8% above the interpolated ones, so an alloy's strains can be out by that much. Two B cations in equal amounts are in rock-salt order, whose gap may be far from a random alloy's. The layers share an AO plane at one interface and a BO₂ plane at the other, and the barriers are the mean of the two. Those planes leave no charge even where the cations' valences differ, so any electron gas is left out.", "definitions": "The barrier for electrons is the second layer's conduction edge less the first's, and that for holes is the first's valence edge less the second's. Of the four methods, the last is the result, and the only one that the check against measurements speaks of. The substrate only sets the lattice in the plane. Strain is positive under tension, against a lattice that in an alloy is interpolated linearly between calculated ones.", "barriers_from_the_first_layer_into_the_second_eV": {"r²SCAN": {"electrons": -0.425, "holes": -0.791}, "HSE06": {"electrons": -0.288, "holes": -0.814}, "dielectric-dependent hybrid": {"electrons": -0.387, "holes": -1.01}, "that hybrid with spin–orbit coupling": {"electrons": -0.39, "holes": -1.012}}, "calculated_alignment": "straddling (type I)", "layers": [{"material": "NaSbO₃", "is_an_ordered_model_of_an_alloy": false, "strains_along_the_cell_vectors_in_the_plane_percent": [0.0, 0.0], "principal_strains_in_the_plane_percent": [0.0, 0.0], "strain_along_the_growth_percent": 0.1, "mean_bonds_A": {"Sb–O": 1.981}, "mean_B_O_B_angles_degrees": {"in the plane": 151.1, "across the plane": 151.4}, "electronic_permittivity_r2scan": 3.89, "share_of_exact_exchange": 0.257, "orbitals_of_the_edges_r2scan": {"valence": {"O 2p": 0.999}, "conduction": {"O 2s": 0.185, "O 2p": 0.42, "Sb 5s": 0.33, "Na 3s": 0.063}}, "gap_eV": {"r²SCAN": 2.115, "HSE06": 3.02, "dielectric-dependent hybrid": 3.811, "that hybrid with spin–orbit coupling": 3.815}, "structure_before_relaxing_A": {"symbols": ["O", "O", "O", "O", "O", "O", "O", "O", "O", "O", "O", "O", "Sb", "Sb", "Sb", "Sb", "Na", "Na", "Na", "Na"], "cell": [[5.426, 0.0, 0.0], [0.0, 5.426, 0.0], [0.0, 0.0, 7.673]], "positions": [[1.22085, 1.49215, -0.191838], [3.93385, 1.22085, 0.191838], [1.49215, 4.20515, -0.191838], [4.20515, 3.93385, 0.191838], [0.271282, 0.0, 1.91825], [2.441718, 2.713, 1.91825], [1.22085, 1.49215, 4.028338], [3.93385, 1.22085, 3.644662], [1.49215, 4.20515, 4.028338], [4.20515, 3.93385, 3.644662], [-0.271282, 0.0, 5.75475], [2.984282, 2.713, 5.75475], [0.0, 0.0, 0.0], [2.713, 2.713, 0.0], [0.0, 0.0, 3.8365], [2.713, 2.713, 3.8365], [2.713, 0.0, 1.91825], [0.0, 2.713, 1.91825], [2.713, 0.0, 5.75475], [0.0, 2.713, 5.75475]]}, "structure_after_relaxing_A": {"symbols": ["O", "O", "O", "O", "O", "O", "O", "O", "O", "O", "O", "O", "Sb", "Sb", "Sb", "Sb", "Na", "Na", "Na", "Na"], "cell": [[5.426, 0.0, 0.0], [0.0, 5.426, 0.0], [0.0, 0.0, 7.681009]], "positions": [[1.101433, 1.60274, 7.337622], [3.814433, 1.11026, 0.343386], [1.611567, 4.31574, 7.337622], [4.324567, 3.82326, 0.343386], [0.472656, 0.124583, 1.920252], [2.240344, 2.837583, 1.920252], [1.101433, 1.60274, 4.183891], [3.814433, 1.11026, 3.497118], [1.611567, 4.31574, 4.183891], [4.324567, 3.82326, 3.497118], [4.953344, -0.124583, 5.760757], [3.185656, 2.588417, 5.760757], [-0.0, -0.0, 0.0], [2.713, 2.713, 0.0], [0.0, -0.0, 3.840504], [2.713, 2.713, 3.840504], [2.750811, -0.203091, 1.920252], [-0.037811, 2.509909, 1.920252], [2.675189, 0.203091, 5.760757], [0.037811, 2.916091, 5.760757]]}}, {"material": "SrGeO₃", "is_an_ordered_model_of_an_alloy": false, "strains_along_the_cell_vectors_in_the_plane_percent": [0.89, 0.89], "principal_strains_in_the_plane_percent": [0.89, 0.89], "strain_along_the_growth_percent": -0.66, "mean_bonds_A": {"Ge–O": 1.909}, "mean_B_O_B_angles_degrees": {"in the plane": 177.2, "across the plane": 175.9}, "electronic_permittivity_r2scan": 4.37, "share_of_exact_exchange": 0.229, "orbitals_of_the_edges_r2scan": {"valence": {"O 2p": 1.0}, "conduction": {"O 2s": 0.217, "O 2p": 0.092, "Ge 4s": 0.688}}, "gap_eV": {"r²SCAN": 0.898, "HSE06": 1.917, "dielectric-dependent hybrid": 2.413, "that hybrid with spin–orbit coupling": 2.413}, "structure_before_relaxing_A": {"symbols": ["O", "O", "O", "O", "O", "O", "O", "O", "O", "O", "O", "O", "Ge", "Ge", "Ge", "Ge", "Sr", "Sr", "Sr", "Sr"], "cell": [[5.426, 0.0, 0.0], [0.0, 5.426, 0.0], [0.0, 0.0, 7.565557]], "positions": [[1.22085, 1.49215, -0.18913], [3.93385, 1.22085, 0.18913], [1.49215, 4.20515, -0.18913], [4.20515, 3.93385, 0.18913], [0.271313, 0.0, 1.891389], [2.441687, 2.713, 1.891389], [1.22085, 1.49215, 3.971909], [3.93385, 1.22085, 3.593649], [1.49215, 4.20515, 3.971909], [4.20515, 3.93385, 3.593649], [-0.271313, 0.0, 5.674168], [2.984313, 2.713, 5.674168], [0.0, 0.0, 0.0], [2.713, 2.713, 0.0], [0.0, 0.0, 3.782779], [2.713, 2.713, 3.782779], [2.713, 0.0, 1.891389], [0.0, 2.713, 1.891389], [2.713, 0.0, 5.674168], [0.0, 2.713, 5.674168]]}, "structure_after_relaxing_A": {"symbols": ["O", "O", "O", "O", "O", "O", "O", "O", "O", "O", "O", "O", "Ge", "Ge", "Ge", "Ge", "Sr", "Sr", "Sr", "Sr"], "cell": [[5.426, 0.0, 0.0], [0.0, 5.426, 0.0], [0.0, 0.0, 7.555588]], "positions": [[1.355839, 1.357158, 7.509223], [4.068839, 1.355842, 0.046365], [1.357161, 4.070158, 7.509223], [4.070161, 4.068842, 0.046365], [0.067382, 9e-06, 1.888897], [2.645618, 2.713009, 1.888897], [1.355839, 1.357158, 3.824159], [4.068839, 1.355842, 3.731429], [1.357161, 4.070158, 3.824159], [4.070161, 4.068842, 3.731429], [5.358618, -9e-06, 5.666691], [2.780382, 2.712991, 5.666691], [0.0, 0.0, 0.0], [2.713, 2.713, 0.0], [0.0, 0.0, 3.777794], [2.713, 2.713, 3.777794], [2.711412, -7.8e-05, 1.888897], [0.001588, 2.712922, 1.888897], [2.714588, 7.8e-05, 5.666691], [-0.001588, 2.713078, 5.666691]]}}], "superlattice": {"thicknesses_A": {"NaSbO₃": 21.1, "SrGeO₃": 24.6}, "atoms_held": [1, 3, 6, 8, 11, 14, 17, 20, 23, 26, 29, 31, 34, 36, 39, 42, 45, 48, 51, 53, 56, 59, 63, 66, 70, 73, 76, 79, 82, 85, 89, 92, 95, 98, 102, 105, 108, 111, 115, 118], "structure_before_relaxing_A": {"symbols": ["O", "O", "O", "O", "O", "O", "O", "O", "O", "O", "O", "O", "O", "O", "O", "O", "O", "O", "O", "O", "O", "O", "O", "O", "O", "O", "O", "O", "O", "O", "O", "O", "O", "Sb", "Sb", "Sb", "Sb", "Sb", "Sb", "Sb", "Sb", "Sb", "Sb", "Sb", "Na", "Na", "Na", "Na", "Na", "Na", "Na", "Na", "Na", "Na", "Na", "O", "O", "O", "O", "O", "O", "O", "O", "O", "O", "O", "O", "O", "O", "O", "O", "O", "O", "O", "O", "O", "O", "O", "O", "O", "O", "O", "O", "O", "O", "O", "O", "O", "O", "O", "O", "O", "O", "O", "Ge", "Ge", "Ge", "Ge", "Ge", "Ge", "Ge", "Ge", "Ge", "Ge", "Ge", "Ge", "Ge", "Sr", "Sr", "Sr", "Sr", "Sr", "Sr", "Sr", "Sr", "Sr", "Sr", "Sr", "Sr", "Sr"], "cell": [[5.426, 0.0, 0.0], [0.0, 5.426, 0.0], [0.0, 0.0, 45.678436]], "positions": [[1.101433, 1.60274, 45.335049], [1.101433, 1.60274, 7.337622], [1.101433, 1.60274, 15.018631], [3.814433, 1.11026, 8.024395], [3.814433, 1.11026, 15.705404], [1.611567, 4.31574, 45.335049], [1.611567, 4.31574, 7.337622], [1.611567, 4.31574, 15.018631], [4.324567, 3.82326, 8.024395], [4.324567, 3.82326, 15.705404], [0.472656, 0.124583, 1.920252], [0.472656, 0.124583, 9.601261], [0.472656, 0.124583, 17.28227], [2.240344, 2.837583, 1.920252], [2.240344, 2.837583, 9.601261], [2.240344, 2.837583, 17.28227], [1.101433, 1.60274, 4.183891], [1.101433, 1.60274, 11.8649], [1.101433, 1.60274, 19.545909], [3.814433, 1.11026, 3.497118], [3.814433, 1.11026, 11.178127], [3.814433, 1.11026, 18.859136], [1.611567, 4.31574, 4.183891], [1.611567, 4.31574, 11.8649], [1.611567, 4.31574, 19.545909], [4.324567, 3.82326, 3.497118], [4.324567, 3.82326, 11.178127], [4.324567, 3.82326, 18.859136], [4.953344, 5.301417, 5.760757], [4.953344, 5.301417, 13.441766], [3.185656, 2.588417, 5.760757], [3.185656, 2.588417, 13.441766], [3.185656, 2.588417, 21.122775], [-0.0, -0.0, 0.0], [-0.0, -0.0, 7.681009], [-0.0, -0.0, 15.362018], [2.713, 2.713, 7.681009], [2.713, 2.713, 15.362018], [-0.0, -0.0, 3.840504], [-0.0, -0.0, 11.521513], [-0.0, -0.0, 19.202522], [2.713, 2.713, 3.840504], [2.713, 2.713, 11.521513], [2.713, 2.713, 19.202522], [2.750811, 5.222909, 1.920252], [2.750811, 5.222909, 9.601261], [2.750811, 5.222909, 17.28227], [5.388189, 2.509909, 1.920252], [5.388189, 2.509909, 9.601261], [5.388189, 2.509909, 17.28227], [2.675189, 0.203091, 5.760757], [2.675189, 0.203091, 13.441766], [0.037811, 2.916091, 5.760757], [0.037811, 2.916091, 13.441766], [0.037811, 2.916091, 21.122775], [1.355839, 1.357158, 22.965307], [1.355839, 1.357158, 30.520895], [1.355839, 1.357158, 38.076483], [4.068839, 1.355842, 23.058037], [4.068839, 1.355842, 30.613625], [4.068839, 1.355842, 38.169213], [4.068839, 1.355842, 0.046365], [1.357161, 4.070158, 22.965307], [1.357161, 4.070158, 30.520895], [1.357161, 4.070158, 38.076483], [4.070161, 4.068842, 23.058037], [4.070161, 4.068842, 30.613625], [4.070161, 4.068842, 38.169213], [4.070161, 4.068842, 0.046365], [0.067382, 9e-06, 24.900569], [0.067382, 9e-06, 32.456157], [0.067382, 9e-06, 40.011745], [2.645618, 2.713009, 24.900569], [2.645618, 2.713009, 32.456157], [2.645618, 2.713009, 40.011745], [1.355839, 1.357158, 26.835831], [1.355839, 1.357158, 34.391419], [1.355839, 1.357158, 41.947007], [4.068839, 1.355842, 26.743101], [4.068839, 1.355842, 34.298689], [4.068839, 1.355842, 41.854277], [1.357161, 4.070158, 26.835831], [1.357161, 4.070158, 34.391419], [1.357161, 4.070158, 41.947007], [4.070161, 4.068842, 26.743101], [4.070161, 4.068842, 34.298689], [4.070161, 4.068842, 41.854277], [5.358618, 5.425991, 21.122775], [5.358618, 5.425991, 28.678363], [5.358618, 5.425991, 36.233951], [5.358618, 5.425991, 43.789539], [2.780382, 2.712991, 28.678363], [2.780382, 2.712991, 36.233951], [2.780382, 2.712991, 43.789539], [0.0, -0.0, 23.011672], [0.0, -0.0, 30.56726], [0.0, -0.0, 38.122848], [2.713, 2.713, 23.011672], [2.713, 2.713, 30.56726], [2.713, 2.713, 38.122848], [2.713, 2.713, 0.0], [0.0, -0.0, 26.789466], [0.0, -0.0, 34.345054], [0.0, -0.0, 41.900642], [2.713, 2.713, 26.789466], [2.713, 2.713, 34.345054], [2.713, 2.713, 41.900642], [2.711412, 5.425922, 24.900569], [2.711412, 5.425922, 32.456157], [2.711412, 5.425922, 40.011745], [0.001588, 2.712922, 24.900569], [0.001588, 2.712922, 32.456157], [0.001588, 2.712922, 40.011745], [2.714588, 7.8e-05, 21.122775], [2.714588, 7.8e-05, 28.678363], [2.714588, 7.8e-05, 36.233951], [2.714588, 7.8e-05, 43.789539], [5.424412, 2.713078, 28.678363], [5.424412, 2.713078, 36.233951], [5.424412, 2.713078, 43.789539]]}, "structure_after_relaxing_A": {"symbols": ["O", "O", "O", "O", "O", "O", "O", "O", "O", "O", "O", "O", "O", "O", "O", "O", "O", "O", "O", "O", "O", "O", "O", "O", "O", "O", "O", "O", "O", "O", "O", "O", "O", "Sb", "Sb", "Sb", "Sb", "Sb", "Sb", "Sb", "Sb", "Sb", "Sb", "Sb", "Na", "Na", "Na", "Na", "Na", "Na", "Na", "Na", "Na", "Na", "Na", "O", "O", "O", "O", "O", "O", "O", "O", "O", "O", "O", "O", "O", "O", "O", "O", "O", "O", "O", "O", "O", "O", "O", "O", "O", "O", "O", "O", "O", "O", "O", "O", "O", "O", "O", "O", "O", "O", "O", "Ge", "Ge", "Ge", "Ge", "Ge", "Ge", "Ge", "Ge", "Ge", "Ge", "Ge", "Ge", "Ge", "Sr", "Sr", "Sr", "Sr", "Sr", "Sr", "Sr", "Sr", "Sr", "Sr", "Sr", "Sr", "Sr"], "cell": [[5.426, 0.0, 0.0], [0.0, 5.426, 0.0], [0.0, 0.0, 45.678436]], "positions": [[1.252512, 1.491423, 45.457278], [1.101433, 1.60274, 7.337622], [1.098957, 1.606199, 15.009887], [3.814433, 1.11026, 8.024395], [3.808271, 1.104942, 15.694186], [1.504348, 4.153554, 45.459593], [1.611567, 4.31574, 7.337622], [1.615075, 4.321748, 15.043785], [4.324567, 3.82326, 8.024395], [4.325907, 3.822737, 15.704728], [0.442177, 0.10211, 1.970762], [0.472656, 0.124583, 9.601261], [0.43281, 0.165546, 17.273709], [2.301771, 2.79901, 1.905635], [2.240344, 2.837583, 9.601261], [2.268719, 2.780434, 17.272893], [1.100171, 1.591137, 4.193695], [1.101433, 1.60274, 11.8649], [1.086706, 1.624474, 19.546934], [3.804349, 1.082999, 3.510484], [3.814433, 1.11026, 11.178127], [3.776717, 1.063549, 18.980128], [1.605053, 4.300109, 4.187703], [1.611567, 4.31574, 11.8649], [1.653892, 4.35792, 19.372555], [4.334683, 3.806857, 3.507672], [4.324567, 3.82326, 11.178127], [4.32935, 3.814209, 18.876822], [4.940456, 5.292502, 5.778831], [4.953344, 5.301417, 13.441766], [3.183368, 2.584185, 5.76086], [3.185656, 2.588417, 13.441766], [3.030196, 2.741591, 21.136704], [0.010358, -0.018578, 0.088764], [0.0, 0.0, 7.681009], [-0.005432, 0.005439, 15.353647], [2.713, 2.713, 7.681009], [2.716206, 2.710323, 15.353302], [-0.009237, -0.007531, 3.876591], [0.0, 0.0, 11.521513], [0.01199, -0.007023, 19.19392], [2.714195, 2.702791, 3.827587], [2.713, 2.713, 11.521513], [2.705062, 2.709132, 19.196204], [2.742893, 5.240869, 1.864865], [2.750811, 5.222909, 9.601261], [2.735124, 5.23086, 17.275752], [5.398136, 2.559041, 1.868168], [5.388189, 2.509909, 9.601261], [5.405645, 2.53139, 17.275468], [2.66874, 0.2032, 5.752103], [2.675189, 0.203091, 13.441766], [0.037097, 2.909561, 5.757469], [0.037811, 2.916091, 13.441766], [-0.011797, 2.762665, 21.398588], [1.337663, 1.37877, 22.909114], [1.355839, 1.357158, 30.520895], [1.356681, 1.359965, 38.0584], [4.049754, 1.340992, 23.152091], [4.068839, 1.355842, 30.613625], [4.069643, 1.3609, 38.180124], [3.873314, 1.203207, 0.200255], [1.374166, 4.084285, 22.953459], [1.357161, 4.070158, 30.520895], [1.356387, 4.07233, 38.057593], [4.05634, 4.089421, 23.198725], [4.070161, 4.068842, 30.613625], [4.068773, 4.073775, 38.179471], [4.203919, 3.864839, 0.200056], [0.136396, 0.023857, 24.922544], [0.067382, 9e-06, 32.456157], [0.111764, 0.004699, 39.993882], [2.581618, 2.692764, 24.923908], [2.645618, 2.713009, 32.456157], [2.601157, 2.720005, 40.010753], [1.360007, 1.355795, 26.893644], [1.355839, 1.357158, 34.391419], [1.353203, 1.358674, 41.975577], [4.074174, 1.361083, 26.744435], [4.068839, 1.355842, 34.298689], [4.080669, 1.369996, 41.782617], [1.355828, 4.069559, 26.873885], [1.357161, 4.070158, 34.391419], [1.346718, 4.079543, 41.977878], [4.069607, 4.073103, 26.72732], [4.070161, 4.068842, 34.298689], [4.062258, 4.091042, 41.783657], [5.203211, 5.304411, 21.139467], [5.339575, 5.420217, 28.688207], [5.358618, 5.425991, 36.233951], [5.237132, 5.423584, 43.765823], [2.8008, 2.720594, 28.687748], [2.780382, 2.712991, 36.233951], [2.898324, 2.708143, 43.786654], [-0.008441, 0.003614, 23.040188], [0.0, 0.0, 30.56726], [0.003929, 0.003468, 38.110365], [2.725634, 2.729283, 23.039291], [2.713, 2.713, 30.56726], [2.708995, 2.716737, 38.118472], [2.681196, 2.692575, 0.097097], [0.005947, 0.003055, 26.80287], [0.0, 0.0, 34.345054], [-0.009215, 0.010692, 41.862012], [2.708731, 2.713344, 26.802397], [2.713, 2.713, 34.345054], [2.723108, 2.725132, 41.906574], [2.708135, 5.431512, 24.947154], [2.711412, 5.425922, 32.456157], [2.709106, 5.433614, 39.98982], [0.004321, 2.713549, 24.905539], [0.001588, 2.712922, 32.456157], [0.00458, 2.72035, 39.989979], [2.713235, 0.049925, 21.312438], [2.717929, -0.000205, 28.687151], [2.714588, 7.8e-05, 36.233951], [2.709825, 0.038681, 43.733773], [5.422075, 2.714523, 28.682202], [5.424412, 2.713078, 36.233951], [5.42053, 2.744083, 43.7323]]}}, "run_times": ["r²SCAN relaxation of a strained layer in the DFT code, 4 runs (20 atoms): 21 to 33 s each on 16 vCPUs (AMD EPYC, Intel Xeon).", "r²SCAN bands and permittivity of a strained layer in the DFT code, 2 runs (20 atoms): 49 to 72 s each on 16 vCPUs (AMD EPYC).", "r²SCAN, HSE06, dielectric-dependent hybrid and spin–orbit levels of a strained layer in the DFT code, 2 runs (20 atoms): 76 to 80 s each on 16 vCPUs (AMD EPYC).", "r²SCAN relaxation of the superlattice (120 atoms): 148 s on 16 vCPUs (AMD EPYC)."]}